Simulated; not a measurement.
{"formula": "Sr2NdCu2NbO8", "space_group": "I4/mcm", "property": "surface energy and band edges", "of": {"face": "(1 1 6)", "termination": "half a plane of O, with 2 O at 0.28 Å beneath it as cut"}, "method": {"name": "r²SCAN on a slab, with HSE06 for the band edges that are marked so", "program": "our DFT code", "known_error": "Magnets with a gap are untested, and on ten faces of other crystals ionisation energies were on average 0.8 eV too low in r²SCAN and 0.4 eV off in HSE06, and up to 1.7 and 1.1 too low."}, "notes": ["The slab was started in the crystal's magnetic order, and no other was tried at the face.", "The band edges are the crystal's own, and leave out the face's states in the gap.", "The moments are sizes, for each element's outermost atoms, however deep those lie. Each is within a sphere whose radius is about 0.4 of its atom's shortest bond, so a change in that bond at the face changes the value by that alone.", "The cut leaves half of one plane on each side, and a face that ends in a whole plane can have very different values.", "The cut breaks 18.7 Sr–O (2.73 to 2.79 Å), 6.2 Cu–O (1.94 to 2.22 Å), 3.1 Nd–O (2.47 to 2.49 Å) and 1.6 Nb–O (2.00 Å) bonds per nm², for the two new faces together.", "The slab's atoms weren't shaken in DFT, so any distortion that orders the orbitals at the face may have been missed. In our tests with a U on six faces whose ions have a choice of orbitals, shaking lowered two surface energies, by 12 and 23%.", "The band edges leave out the 4f levels of Nd, which may really lie in the gap and set the ionisation energy or the affinity.", "The slab is bare and stoichiometric. A learned potential (PET-OMat) chose its cut and starting positions, from which r²SCAN relaxed it, with its middle held. A reconstruction may have been missed.", "The remaining notes are on the crystal's structure and ground state.", "Nd is calculated as trivalent, with its 4f electrons held in the core, so their moment and levels are left out. Its PAW file is pslibrary's, regenerated with an added f projector that was set by agreement with VASP.", "r²SCAN can choose the wrong magnetic order, or give one to a crystal that really has none."], "caution": "Some of these results are doubtful; see the notes after them.", "values": {"surface_energy_J_per_m2": 0.98, "ionisation_energy_eV": 5.4, "electron_affinity_eV": 4.86, "ionisation_energy_hse06_eV": 6.49, "electron_affinity_hse06_eV": 3.88, "gap_at_face_eV": 0.2, "filled_surface_states_above_valence_top_eV": 0.23, "empty_surface_states_below_conduction_bottom_eV": 0.1, "tensile_surface_stress_averaged_over_directions_N_per_m": 0.9, "outer_atoms_move_out_from_slab_middle_A": {"O": {"least": -0.31, "greatest": -0.15}}, "moment_within_spheres_of_topmost_atoms_μB": {"Cu": 0.47}, "their_moment_within_spheres_in_the_crystal_μB": {"Cu": 0.51}}, "structure": {"cell": {"a": 5.487, "c": 23.42}, "sites": [["Sr", "8g", 0, 0.5, 0.099], ["Nd", "4b", 0, 0.5, 0.25], ["Cu", "8f", 0, 0, 0.1779], ["Nb", "4c", 0, 0, 0], ["O", "8f", 0, 0, 0.0832], ["O", "8h", 0.1852, 0.6852, 0], ["O", "16l", 0.2484, 0.7484, 0.3162]], "relaxed_in": "r²SCAN", "starting_structure": "a calculated one from the Open Quantum Materials Database", "slab": {"atoms": 168, "thickness_A": 16.5, "surface_cell": {"a": 7.76, "b": 16.51, "gamma": 90.0}}}, "ground_state": {"method": "r²SCAN", "program": "our DFT code", "energy_above_hull_meV_per_atom": 0, "magnetic_order_without_4f_moments": "antiferromagnetic"}, "notes_on_the_results": {"notes": ["Relaxing moves O atoms by up to 1.9 Å, so the values are of a face that has rearranged, and may no longer end as it was cut.", "The remaining notes are on the crystal's structure and ground state.", "Without a U, the gap in r²SCAN of a compound with moments on an open d shell can be several times too narrow."]}, "run_times": {"this_property": ["The learned potential PET-OMat, first guess at the structure, which DFT may not use (28 atoms): 9 s on 4 vCPUs (AMD EPYC).", "The learned potential PET-OMat, screening and relaxations of candidate slabs, 6 runs: from 89 s (at most 96 atoms, 1 face) to 5.4 min (at most 200 atoms, 6 faces) on 16 vCPUs, summing to 18 min.", "Our DFT code, r²SCAN relaxation in a fixed cell, 4 runs (6 k-points, spin-polarised, cell with vacuum): from 2.4 min (84 atoms, 7 steps) to 5.7 min (168 atoms, 7 steps) on 16 vCPUs (AMD EPYC), summing to 17 min.", "Our DFT code, r²SCAN single point, 20 runs (spin-polarised): from 33 s (28 atoms, 126 k-points) to 8.8 min (140 atoms, 12 k-points, cell with vacuum) on 16 vCPUs (AMD EPYC), summing to 71 min.", "Our DFT code, r²SCAN single point, 2 runs (140 atoms, spin-polarised, cell with vacuum): 12 min (35 k-points) and 23 min (40 k-points) on 32 vCPUs (Intel Xeon).", "Our DFT code, r²SCAN single point with band energies, 3 runs (spin-polarised): from 11 s (28 atoms, 64 k-points, bands at 1 k-point) to 13 min (168 atoms, 8 k-points, bands at 17 k-points, cell with vacuum) on 16 vCPUs (AMD EPYC), summing to 21 min.", "Our DFT code, r²SCAN single point with band energies (28 atoms, 25 k-points, bands at 1 k-point, spin-polarised): 16 s on 4 vCPUs (AMD EPYC).", "Our DFT code, HSE06 single point with band energies (28 atoms, 25 k-points, bands at 3 k-points, spin-polarised): 9.9 min on 16 vCPUs (AMD EPYC).", "Our DFT code, HSE06 single point (112 atoms, 3 k-points, spin-polarised, cell with vacuum): 5.0 h on 32 vCPUs (Intel Xeon).", "Together these used 215 vCPU-hours.", "These runs were for 6 cuts of its faces together."]}}